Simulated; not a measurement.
{"formula": "Ni2Pd3O8", "space_group": "C2/m", "property": "refractive index and optical absorption", "method": {"name": "r²SCAN+U by independent particles, moved to HSE06's gap, without excitons, local fields, phonons or spin–orbit coupling", "program": "dft", "known_error": "We have no test on magnets, and in our tests on 54 other crystals with direct gaps over 1.2 eV, it missed the refractive index measured below the gap by 3% on average."}, "notes": ["In a magnet one shift for all transitions is crude, and those within an ion's own shell, which colour many such crystals, are missing.", "The onsets share the error of HSE06's gap. In our tests on 44 magnetic insulators of 3d metals, HSE06 missed the measured gap, mostly an edge of absorption, by 0.7 eV on average, and was usually too wide.", "Coordinates of k are in the reciprocal axes of the conventional cell.", "The remaining notes are on the crystal's structure and ground state.", "In our tests on oxides of divalent Mn or Ni, the gap in r²SCAN with a U was mostly too narrow, by up to 1.8 eV.", "r²SCAN+U can choose the wrong magnetic order, or give one to a crystal that really has none."], "values": {"refractive_index_at_long_wavelengths": 2.79, "electronic_permittivity": 7.8, "refractive_index_at_589_nm": 3.1, "refractive_index_at_589_nm_by_polarisation": {"at 11° from a": 2.96, "along b": 3.13, "at 19° from c": 3.19}, "birefringence_at_long_wavelengths": 0.185, "birefringence_at_589_nm": 0.237, "abbe_number": null, "onset_of_direct_absorption_at_1_per_μm_eV": 2.54, "onset_above_band_gap_eV": 0.1, "onset_of_direct_absorption_at_10_per_μm_eV": 2.98, "direct_absorption_at_589_nm_per_μm": 0, "efficiency_of_an_ideal_solar_cell_0.5_μm_thick_by_direct_absorption_percent": 11.2}, "structure": {"cell": {"a": 9.408, "b": 5.925, "c": 5.149, "beta": 97.36}, "sites": [["Ni", "4i", 0.2945, 0, 0.9416], ["Pd", "2a", 0, 0, 0], ["Pd", "4h", 0, 0.2526, 0.5], ["O", "4i", 0.1095, 0, 0.3547], ["O", "4i", 0.3865, 0, 0.6247], ["O", "8j", 0.1249, 0.2317, 0.8515]], "relaxed_in": "r²SCAN+U (U = 2.4 eV on Ni)", "starting_structure": "a calculated one from the Alexandria database"}, "ground_state": {"method": "r²SCAN+U", "program": "dft", "energy_above_hull_meV_per_atom": 35, "magnetic_order": "antiferromagnetic"}, "notes_on_the_results": {"notes": ["Every transition is moved up by 1.19 eV, which makes the least direct gap 2.53 eV, as in HSE06. The band gap in HSE06 is 2.43 eV, and without phonons nothing is absorbed between the two.", "The transition across r²SCAN+U's least direct gap, at a point near k = (1, 0.14, −0.5), is weak: its Kane energy 2|p|²/m is 0.03 eV, as a mean over polarisations. No transition at that point up to 3.0 eV higher has a mean Kane energy of 1 eV.", "The polarisations' onsets lie close together: their spread, from where one reaches 1 per μm to where all do, is 0.06 eV.", "Up to 10 eV, the mean ε₂, smoothed by 0.1 eV, has a peak of 13 at 4.6 eV.", "The mean index rises by 0.4231 from 656 to 486 nm, for an Abbe number of 5.0, which doesn't count, since the crystal absorbs at or near those wavelengths.", "Sunlight (AM1.5G) offers 7.1 mA/cm² above the band gap of 2.43 eV, of which a film 500 nm thick on a mirror, with no reflection at its front, absorbs 5.7 by direct transitions. With only the radiative loss of a perfect absorber with that gap, a film's efficiency would be 11.2%."]}, "run_times": {"this_property": ["HSE06 single point with band energies (13 atoms, 50 k-points, bands at 9 k-points, spin-polarised): 49 s on 16 vCPUs (AMD EPYC).", "r²SCAN+U single point with independent-particle optics (13 atoms, 288 k-points, 144-point k-mesh for the optics, 128 bands, k·p interpolation between the k-points, spin-polarised): 71 s on 16 vCPUs (AMD EPYC).", "r²SCAN+U single point with independent-particle optics (13 atoms, 288 k-points, 1 k-point for the optics, 42 empty bands, spin-polarised): 70 s on 16 vCPUs (AMD EPYC).", "Together these used 51 vCPU-minutes."]}}